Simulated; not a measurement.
{"formula": "TiPd4Zn3", "space_group": "I4/mmm", "property": "plasma frequency and Fermi velocity", "method": {"name": "r²SCAN", "program": "The DFT code and BoltzTraP2 26.3.1", "known_error": "In our tests on 28 metals, its plasma frequencies missed the measured ones by 13% in the median and were mostly too high, most of all in the magnets Fe and FeSn, at 1.7 and 2.6 times the measured."}, "notes": ["BoltzTraP2 interpolated the bands from 1066 irreducible k-points. The sums over the Fermi surface are at 300 K, without spin–orbit coupling. The plasma frequency is Drude's, unscreened. All electrons are taken to have one mean free path λ, which isn't calculated. Correlations that make electrons heavier are left out."], "structure": {"cell": {"a": 4.022, "c": 14.112}, "sites": [["Ti", "2a", 0, 0, 0], ["Pd", "8g", 0, 0.5, 0.1249], ["Zn", "2b", 0, 0, 0.5], ["Zn", "4e", 0, 0, 0.252]], "relaxed_in": "r²SCAN", "starting_structure": "a calculated one from the Alexandria database"}, "values": {"plasma_frequency_eV": 2.75, "rms_fermi_velocity_1e5_m_per_s": 3.98, "resistivity_times_mean_free_path_1e-16_ohm_m2": 28.8, "lowest_plasma_frequency_eV": 2.17, "highest_plasma_frequency_eV": 2.99, "resistivity_times_mean_free_path_along_best_axis_1e-16_ohm_m2": 24.3, "resistivity_times_mean_free_path_along_worst_axis_1e-16_ohm_m2": 45.7}, "ground_state": {"method": "r²SCAN", "program": "dft", "energy_above_hull_meV_per_atom": 7, "magnetic_order": "none"}, "notes_on_the_results": {"notes": ["The plasma frequency is 2.99 eV in the ab plane and 2.17 along c, with a root mean square of 2.75. On their own k-mesh, these sums have 0.26 states per eV and atom at the Fermi level.", "The resistivity times λ is 24.3 × 10⁻¹⁶ Ω m² in the ab plane and 45.7 along c, with a harmonic mean of 28.8."]}, "run_times": {"this_property": ["r²SCAN single point with band energies, 2 runs (8 atoms, 400 k-points): 14 s (bands at 87 k-points) and 18 s (bands at 161 k-points) on 4 vCPUs (AMD EPYC).", "r²SCAN single point with band energies, 5 runs (8 atoms, 400 k-points): from 10 s (bands at 525 k-points) to 15 s (bands at 1,066 k-points) on 16 vCPUs (AMD EPYC), summing to 60 s.", "BoltzTraP2, band interpolation and Boltzmann transport, 4 runs (8 atoms, 8 bands): from 6 s (161 irreducible k-points) to 15 s (1,066 irreducible k-points) on 4 vCPUs (AMD EPYC), summing to 37 s.", "Together these used 21 vCPU-minutes."]}}